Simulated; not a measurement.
{"formula": "Na2Ti6O13", "space_group": "C2/m", "property": "relaxed structure and ground state", "method": {"name": "AM05", "program": "VASP 6.6.1", "in_general": "The crystal is relaxed with density functional theory in VASP, a plane-wave PAW code, using AM05, a GGA functional, with spin. DFT starts from a learned potential's guess (PET-MAD or PET-OMat) where that lies near the starting structure, and from the starting structure too where the guess goes far. A few collinear magnetic orders are tried wherever a moment survives, and the relaxation keeps the starting symmetry unless such an order lowers it. All this is at 0 K, for perfectly ordered crystals, without zero-point energy, spin–orbit coupling, a Hubbard U or long-range dispersion forces. VASP gives the energies, forces and stresses, and our own optimiser moves the atoms and the cell, with the stress corrected for the finite cutoff."}, "values": {"volume_Å3_per_atom": 12.17, "density_g_per_cm3": 3.52, "band_gap_eV": 3.06, "least_direct_gap_eV": 3.08, "magnetic_order": "none"}, "structure": {"cell": {"a": 15.126, "b": 3.73, "c": 9.174, "beta": 99.08}, "sites": [["Na", "4i", 0.4622, 0, 0.2673], ["Ti", "4i", 0.115, 0, 0.0959], ["Ti", "4i", 0.1665, 0, 0.4355], ["Ti", "4i", 0.2277, 0, 0.7699], ["O", "2a", 0, 0, 0], ["O", "4i", 0.0707, 0, 0.292], ["O", "4i", 0.1273, 0, 0.6142], ["O", "4i", 0.1633, 0, 0.9132], ["O", "4i", 0.2405, 0, 0.2463], ["O", "4i", 0.2975, 0, 0.5709], ["O", "4i", 0.3561, 0, 0.882]], "relaxed_in": "AM05", "starting_structure": "a measured one from the Crystallography Open Database", "before_relaxation": {"space_group": "C2/m", "cell": {"a": 15.11, "b": 3.744, "c": 9.169, "beta": 98.98}, "sites": [["Na", "4i", 0.4611, 0, 0.2658], ["Ti", "4i", 0.1144, 0, 0.0973], ["Ti", "4i", 0.1663, 0, 0.4364], ["Ti", "4i", 0.228, 0, 0.7709], ["O", "2a", 0, 0, 0], ["O", "4i", 0.0705, 0, 0.2924], ["O", "4i", 0.1266, 0, 0.6141], ["O", "4i", 0.1637, 0, 0.9132], ["O", "4i", 0.24, 0, 0.2447], ["O", "4i", 0.297, 0, 0.5713], ["O", "4i", 0.3567, 0, 0.883]]}}, "measured": ["Measured at an unlisted temperature: a = 15.110 Å, b = 3.744 Å, c = 9.169 Å and β = 98.98° (Kataoka et al., Chemistry of Materials, 2011; COD 4000748). The relaxed volume is 0.2% smaller. In the measured cell, the relaxed fractional coordinates put every atom within 0.02 Å of its measured place."], "notes_on_the_results": {"notes": ["Relaxed Na₂Ti₆O₁₃: space group C2/m, 21 atoms in the primitive cell, 12.17 Å³ per atom, 3.52 g/cm³", "Neighbours: Na has 10 O (4 at 2.47 to 2.64 and 6 at 2.97 to 3.33 Å) [2 more O at 3.64 to 3.70 Å]. Ti1, Ti2 and Ti3 have 6 O at 1.75 to 2.25 Å [TiO₆ octahedron, uneven bonds, angles 77 to 109°]. O1 has 2 Ti at 1.82 Å (180° apart) and 4 Na at 3.20 Å. O2 has 2 Ti at 1.80 and 2.02 Å (108° apart) and 2 Na at 2.47 Å. O3 has 2 Ti at 1.83 and 1.91 Å (110° apart) and 2 Na at 2.64 Å. O4 has 2 Ti at 1.75 and 1.93 Å (169° apart) and 2 Na at 2.97 Å. O5 and O6 have 4 Ti at 1.94 to 2.25 Å. O7 has 3 Ti (2 at 1.92 and 1 at 2.05 Å). The shortest Ti–Ti distance is 3.06 Å, Na–Ti 3.40 Å and Na–Na 3.73 Å.", "Elemental O couldn't be calculated in AM05, so there is no formation energy.", "Magnetism: no moments survive from a start with parallel spins.", "Band gap (AM05): 3.06 eV, indirect, from a point near k = (0.34, 0.42, −0.22) to a point near k = (1, 0.33, 0). The least direct gap is 3.08 eV, at a point near k = (1, 0.35, 0). Here k is in the reciprocal axes of the conventional cell."]}, "run_times": {"this_calculation": ["VASP, AM05 single point, 2 runs (21 atoms): 82 s (96 k-points) and 94 s (25 k-points, spin-polarised, light settings) on 32 vCPUs (AMD EPYC).", "The learned potential PET-OMat, finite-difference Hessian to precondition DFT's relaxation (21 atoms): 12 s on 4 vCPUs (AMD EPYC).", "VASP, AM05 relaxation (21 atoms, 25 k-points, 5 steps): 6.4 min on 32 vCPUs (AMD EPYC).", "VASP, AM05 single point with band energies (21 atoms, 48 k-points, bands at 151 k-points): 5.1 min on 32 vCPUs (AMD EPYC).", "Together these used 7.7 vCPU-hours."]}}